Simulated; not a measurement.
{"formula": "In5Te", "space_group": "Cmmm", "property": "Bader charges", "method": {"name": "r²SCAN, with Bader's analysis of the density", "program": "our DFT code", "known_error": "In our tests on over 100 crystals, our DFT code's and VASP's mean charges of an element differed by 0.01 e in the median, and by about 0.3 e at most, in perchlorates, where our DFT code's match a calculation with all the electrons."}, "notes": ["Sites are numbered by element in the order of the structure's list, and are given only where an element's atoms differ by 0.05 e or more.", "A Bader charge is not an oxidation state: in a salt it's usually smaller, and in an alloy it also counts how the atoms share the space.", "Our own script averages the atoms' charges, and gives any maximum of the density on a bond between two like atoms of a non-metal or metalloid to those atoms.", "Electrons between the atoms, as in an electride, count as an atom's unless the density has a maximum there.", "The values leave out spin–orbit coupling."], "caution": "The crystal's structure or ground state is in some doubt; see the notes after the results.", "structure": {"cell": {"a": 4.315, "b": 13.754, "c": 5.756}, "sites": [["In", "2a", 0, 0, 0], ["In", "4i", 0, 0.3311, 0], ["In", "4j", 0, 0.168, 0.5], ["Te", "2c", 0.5, 0, 0.5]], "relaxed_in": "r²SCAN", "starting_structure": "a calculated one from the Alexandria database"}, "values": {"mean_charges_e": {"In": 0.14, "Te": -0.72}, "charges_of_unlike_sites_e": {"In1": 0.17, "In2": 0.09, "In3": 0.19}, "mean_basin_volumes_Å3": {"In": 27.1, "Te": 35.3}}, "ground_state": {"method": "r²SCAN", "program": "our DFT code", "energy_above_hull_meV_per_atom": 135, "magnetic_order": "none"}, "notes_on_the_results": {"notes": ["The remaining notes are on the crystal's structure and ground state.", "The crystal's relaxation moved far from the starting structure."]}, "run_times": {"this_property": ["Our DFT code, r²SCAN single point with Bader charges (6 atoms, 576 k-points): 18 s on 4 vCPUs (AMD EPYC)."]}}